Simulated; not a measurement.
{"formula": "Ag2ZnGeS4", "space_group": "Pmn2_1", "property": "quasiparticle band gap", "method": {"name": "G₀W₀ from r²SCAN with the DFT code's correction for the incomplete basis, without phonons or spin–orbit coupling, but for the values that name the coupling", "program": "The DFT code, with the basis correction from", "known_error": "In our tests on 29 compounds of Ag, G₀W₀ from r²SCAN with the basis correction and the self-energy's diagonal alone missed 16 measured band gaps by 0.2 eV on average (by 7% in the median) and by 0.4 at worst, and was too wide in 4 and too narrow in 12. It lay from 0.27 eV below to 0.70 eV above the 13 measured optical gaps, which excitons can lower, and differed from them by 9% in the median. Spin–orbit coupling was included in those tests."}, "notes": ["For the gap with spin–orbit coupling, each band edge is moved as the coupling moves it in r²SCAN.", "Excitons absorb light below this gap: by some tens of meV in a covalent semiconductor, by up to several tenths of an eV in an oxide, and by 1 to 4 eV where molecular ions or separate groups, such as NO₂⁻ or VO₄³⁻, hold them."], "caution": "The crystal's structure or ground state is in some doubt; see the notes after the results.", "values": {"band_gap_eV": 2.18, "gap_type": "direct", "valence_top_at": "Γ", "conduction_bottom_at": "Γ", "least_direct_gap_eV": 2.18, "numerical_error_eV": 0.25, "quasiparticle_weight_at_valence_top": 0.76, "quasiparticle_weight_at_conduction_bottom": 0.8, "gap_between_the_same_states_in_r²SCAN_eV": 1.2, "gap_between_the_same_states_with_bare_exchange_eV": 8.1, "band_gap_with_spin_orbit_eV": 2.18, "least_direct_gap_with_spin_orbit_eV": 2.18}, "measured": ["Measured on Ag2ZnGeS4 (phase not stated): band gap 2.5 eV (powder).", "Measured on Ag2ZnGeS4 (tetragonal, I-42m): band gap 2.5 eV."], "structure": {"cell": {"a": 7.454, "b": 7.086, "c": 6.503}, "sites": [["Ag", "4b", 0.242, 0.1668, 0], ["Zn", "2a", 0, 0.3572, 0.4791], ["Ge", "2a", 0, 0.6607, 0.9846], ["S", "2a", 0, 0.3774, 0.8408], ["S", "2a", 0, 0.6516, 0.3269], ["S", "4b", 0.2446, 0.823, 0.8866]], "relaxed_in": "r²SCAN", "starting_structure": "a calculated one from the Alexandria database"}, "ground_state": {"method": "r²SCAN", "program": "dft", "energy_above_hull_meV_per_atom": 13, "band_gap_eV": 1.2, "magnetic_order": "none"}, "notes_on_the_results": {"notes": ["On 32 k-points, with the screening and the empty bands cut off at 100 eV, G₀W₀'s gap is an unconverged 1.91 eV between the final edge states. Extrapolating the mesh, from 16 and 32 points, changes that by +0.02 eV. The DFT code's own correction for the incomplete basis, taken from two further runs on that finer mesh, one without it and one with it and with the program's own choice of bands and screening cutoff, changes it by +0.25 eV. The numerical error is about ±0.25 eV, mostly from the basis. The basis's share of that error isn't measured for this crystal, but is taken as 40% of the correction, and at least 0.25 eV.", "The compact d levels of Ag and Zn converge very slowly with the basis in GW, so where they form a band edge, the gap rests on the DFT code's correction for that basis, and may be off by a few tenths of an eV. Its accuracy isn't established for Zn, where the error may be larger.", "Spin–orbit coupling changes r²SCAN's gap by under 0.02 eV.", "As is usual, this G₀W₀ takes only the self-energy's diagonal, and linearises the quasiparticle equation. The weights Z are from the runs without the basis correction.", "The DFT code gives the quasiparticle levels and their correction for the basis, and our own scripts extrapolate them in k-points and interpolate them onto a denser mesh of k-points.", "The remaining notes are on the crystal's structure and ground state.", "The crystal lies 13 meV per atom above another structure of this formula, one from the Materials Project in space group I-4."]}, "run_times": {"this_property": ["G₀W₀@r²SCAN quasiparticle energies with their ground state, 2 runs (16 atoms, 868 bands, 100 eV screening cutoff): 34 s (16 k-points) and 86 s (32 k-points) on 16 vCPUs (AMD EPYC).", "r²SCAN single point with band energies (16 atoms, 36 k-points, bands at 6 k-points): 14 s on 4 vCPUs (AMD EPYC).", "G₀W₀@r²SCAN quasiparticle energies without the basis correction, with their ground state (16 atoms, 32 k-points, 868 bands, 100 eV screening cutoff): 4.0 min on 4 vCPUs (Intel Xeon).", "G₀W₀@r²SCAN quasiparticle energies with the basis correction, with their ground state (16 atoms, 32 k-points, 523 bands, 100 eV screening cutoff): 2.6 min on 4 vCPUs (Intel Xeon).", "r²SCAN+SOC single point with band energies (16 atoms, 36 k-points, with a search for the band edges over many further k-points): 26 s on 16 vCPUs (AMD EPYC).", "Together these used 66 vCPU-minutes."]}}